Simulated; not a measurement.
{"material": "amorphous Sc₀.₇Sr₀.₃O₁.₃₅ on GaN", "family": "amorphous insulators on GaN and silicon carbide", "design": {"channel": "GaN", "host": "Sc", "guest": "Sr", "share": 0.3, "nitrogen": 0}, "what": "one cell of amorphous Sc₀.₇Sr₀.₃O₁.₃₅", "formula": "Sc30Sr13O58", "method": "Quenched from the melt with the learned potential PET-MAD, which also gave the vibrations, and relaxed with its cell in r²SCAN (our DFT code). The gap with vibrations is from one snapshot, so its difference from the gap at rest is noisy. A gap is at Γ. It passes over one filled level for every 20 anions, and up to as many empty ones that are spread over fewer than ten atoms. Our DFT code is version 0.2.0, and VASP is version 6.6.1, in our patched build r10. PET-MAD gives forces in two ways, as the gradient of its energy and by a quicker direct prediction, which needn't agree with it. This cell was quenched with the gradient, and the glasses in the method's own check against measurements with the direct forces. The optical permittivity is from r²SCAN in VASP.", "check_against_measurements": {"summary": "Barriers for holes were compared with 18 photoemission values from three groups, mostly of simple oxides on GaN. A change of insulator within one group's values was 0.63 eV off, against 1.03 eV for predicting no change, but among the metal oxides alone it was hardly better than predicting no change. Barriers for electrons failed the same check (1.6 eV off, no better than no change), and oxynitrides, the interface's own dipole and the other properties are unchecked.", "properties": {"barrier for holes": {"bar": "missed, with an error in a change of 0.63 eV, where 0.5 was allowed and predicting no change gives 1.03", "least_change_taken_as_resolved": "0.65 eV"}}, "failed": {"barrier for electrons": "an error in a change of 1.63 eV, against a bar of 0.50 and 1.60 for predicting no change"}}, "known_limit": "Against 12 measured cases on GaN and SiC, ten of this method's conduction edges were within about 0.8 eV, as often high as low. MgO's was about 3 eV too low, and that of an oxide of Al and Ti 1.5 eV too high. So a change in the barrier for electrons between insulators was no better than predicting none.", "caveats": ["By our own rule, a cell is partly crystallised if its cations' strongest Bragg peak is over half a perfect crystal's. Glassy ones have 0.15 to 0.4 of it, and some lie between.", "The hybrid's gaps of these glasses can miss those of real films by about 2 eV either way. Silica's is 9.9 eV against a measured 8.9 (Afanas'ev and Stesmans, 2000), and MgO's barriers on GaN are 2.3 eV for holes and 0.1 for electrons, against a measured 1.2 and 2.8 (Supardan and colleagues, 2019)."], "quench_ps": 14.1, "partly_crystallised": false, "density_g_cm3": 3.769, "optical_permittivity_zz": 3.593, "gap_ev": {"r2scan": 4.021, "hse06": 4.992, "dielectric_dependent_pbe0": 5.981, "dielectric_dependent_pbe0_with_vibrations": 5.748}, "cations": {"Sc": {"anions_around": 5.3, "median_bond_angstrom": 2.071}, "Sr": {"anions_around": 6.692, "median_bond_angstrom": 2.569}}, "largest_force_left_ev_angstrom": 0.057, "structure_from_learned_potential": {"lattice_angstrom": [[11.456, 0.0, 0.0], [0.0, 11.456, 0.0], [0.0, 0.0, 11.456]], "sites_fractional": [["O", 0.8822, 0.1209, 0.1239], ["Sc", 0.6138, 0.1744, 0.4181], ["Sc", 0.0075, 0.2333, 0.2296], ["O", 0.5246, 0.9046, 0.765], ["Sc", 0.4, 0.6518, 0.3758], ["O", 0.8524, 0.7443, 0.5145], ["O", 0.9774, 0.973, 0.4544], ["Sc", 0.735, 0.2367, 0.1744], ["O", 0.8048, 0.9795, 0.6295], ["O", 0.4506, 0.2409, 0.4359], ["Sc", 0.2206, 0.8657, 0.5706], ["O", 0.9676, 0.2128, 0.4008], ["O", 0.4909, 0.5499, 0.5158], ["O", 0.2224, 0.6582, 0.3414], ["Sr", 0.2355, 0.5992, 0.6271], ["Sc", 0.4704, 0.468, 0.7931], ["O", 0.5734, 0.746, 0.3819], ["O", 0.2009, 0.1758, 0.4982], ["Sc", 0.6523, 0.6142, 0.5047], ["O", 0.7029, 0.0684, 0.3044], ["O", 0.8724, 0.352, 0.1945], ["Sc", 0.2152, 0.7196, 0.1729], ["O", 0.5854, 0.6009, 0.1402], ["Sr", 0.7328, 0.7955, 0.7979], ["O", 0.3702, 0.0893, 0.6794], ["O", 0.7769, 0.5129, 0.5792], ["O", 0.2698, 0.9691, 0.4339], ["O", 0.6535, 0.1293, 0.0652], ["O", 0.095, 0.973, 0.6682], ["O", 0.2408, 0.452, 0.4781], ["Sc", 0.0785, 0.8704, 0.8161], ["Sr", 0.6078, 0.0875, 0.6918], ["Sc", 0.5939, 0.259, 0.9445], ["O", 0.0651, 0.3904, 0.9919], ["O", 0.6315, 0.7383, 0.6242], ["O", 0.3872, 0.7537, 0.2246], ["O", 0.5327, 0.0286, 0.4868], ["Sc", 0.9289, 0.6008, 0.5884], ["O", 0.0905, 0.7512, 0.5627], ["Sc", 0.3614, 0.9722, 0.8179], ["Sr", 0.8263, 0.3956, 0.4039], ["O", 0.3583, 0.7571, 0.5331], ["O", 0.1352, 0.7936, 0.9589], ["O", 0.6349, 0.3707, 0.0859], ["Sc", 0.0942, 0.4312, 0.8294], ["Sc", 0.0921, 0.1246, 0.7629], ["O", 0.1122, 0.8515, 0.1943], ["Sr", 0.7979, 0.3513, 0.7217], ["Sc", 0.6766, 0.5389, 0.9931], ["Sc", 0.5805, 0.4545, 0.2431], ["O", 0.8442, 0.5698, 0.0259], ["Sc", 0.4759, 0.7269, 0.0666], ["Sr", 0.0861, 0.3302, 0.5548], ["O", 0.4852, 0.1365, 0.8727], ["Sc", 0.2786, 0.7058, 0.8921], ["O", 0.7869, 0.9279, 0.9868], ["O", 0.9869, 0.474, 0.7004], ["Sc", 0.4711, 0.7624, 0.6719], ["Sr", 0.2725, 0.4232, 0.0763], ["O", 0.6544, 0.3092, 0.3128], ["O", 0.8189, 0.8183, 0.2379], ["O", 0.1919, 0.5668, 0.8314], ["O", 0.737, 0.1887, 0.8537], ["Sc", 0.9462, 0.8701, 0.6006], ["Sc", 0.7519, 0.9673, 0.17], ["O", 0.3253, 0.6278, 0.0422], ["O", 0.4086, 0.632, 0.7691], ["Sc", 0.6754, 0.7115, 0.2452], ["O", 0.958, 0.1991, 0.6693], ["Sc", 0.1207, 0.0665, 0.3941], ["Sc", 0.8825, 0.1177, 0.5382], ["Sr", 0.4546, 0.924, 0.3134], ["Sc", 0.8461, 0.0863, 0.9524], ["Sc", 0.1378, 0.5079, 0.3415], ["Sc", 0.4045, 0.3996, 0.4857], ["O", 0.1103, 0.3787, 0.2286], ["O", 0.9416, 0.7849, 0.7629], ["O", 0.6079, 0.6895, 0.9363], ["Sr", 0.7052, 0.8934, 0.4653], ["Sc", 0.9708, 0.4716, 0.1095], ["O", 0.6335, 0.4287, 0.85], ["O", 0.2384, 0.0869, 0.8724], ["Sc", 0.344, 0.2328, 0.7956], ["O", 0.7315, 0.215, 0.5431], ["O", 0.3847, 0.8578, 0.9686], ["O", 0.7003, 0.5553, 0.3354], ["O", 0.1729, 0.2886, 0.7603], ["Sc", 0.3595, 0.1102, 0.5119], ["Sr", 0.5714, 0.964, 0.971], ["O", 0.4193, 0.4805, 0.3022], ["O", 0.5993, 0.8613, 0.1562], ["O", 0.0053, 0.0292, 0.8897], ["Sr", 0.9434, 0.76, 0.0545], ["O", 0.0628, 0.6073, 0.1779], ["O", 0.1356, 0.1186, 0.2308], ["Sr", 0.0023, 0.7638, 0.352], ["Sr", 0.1581, 0.0043, 0.06], ["O", 0.2659, 0.8343, 0.7484], ["O", 0.4136, 0.3575, 0.6718], ["O", 0.9986, 0.527, 0.445], ["O", 0.4042, 0.3589, 0.9141]]}, "structure_after_r2scan": {"lattice_angstrom": [[11.243, 0.031, 0.09], [0.031, 11.38, -0.016], [0.09, -0.016, 11.763]], "sites_fractional": [["O", 0.8842, 0.117, 0.125], ["Sc", 0.6127, 0.1751, 0.4173], ["Sc", 0.0102, 0.2283, 0.2298], ["O", 0.5261, 0.9024, 0.7675], ["Sc", 0.3997, 0.6583, 0.3832], ["O", 0.8492, 0.7412, 0.508], ["O", 0.9812, 0.9686, 0.4556], ["Sc", 0.7305, 0.2344, 0.1742], ["O", 0.8028, 0.9817, 0.623], ["O", 0.4493, 0.2426, 0.4444], ["Sc", 0.2161, 0.8638, 0.5717], ["O", 0.973, 0.2091, 0.3991], ["O", 0.4969, 0.5567, 0.5223], ["O", 0.2194, 0.6597, 0.3422], ["Sr", 0.2324, 0.5955, 0.6412], ["Sc", 0.4726, 0.4709, 0.7969], ["O", 0.575, 0.7518, 0.3814], ["O", 0.1975, 0.1706, 0.5044], ["Sc", 0.6604, 0.6209, 0.5035], ["O", 0.6895, 0.0688, 0.2933], ["O", 0.8706, 0.3463, 0.1987], ["Sc", 0.2189, 0.7176, 0.1774], ["O", 0.5836, 0.6011, 0.1433], ["Sr", 0.7273, 0.7864, 0.7992], ["O", 0.3721, 0.0897, 0.6804], ["O", 0.7803, 0.5104, 0.5748], ["O", 0.2716, 0.9652, 0.4367], ["O", 0.6593, 0.1296, 0.056], ["O", 0.0892, 0.9718, 0.6674], ["O", 0.2442, 0.4572, 0.4846], ["Sc", 0.0705, 0.8743, 0.8145], ["Sr", 0.6101, 0.0851, 0.6895], ["Sc", 0.5934, 0.2595, 0.9422], ["O", 0.0484, 0.3876, 0.9869], ["O", 0.6343, 0.7425, 0.6233], ["O", 0.3892, 0.757, 0.2295], ["O", 0.5338, 0.0277, 0.4866], ["Sc", 0.9353, 0.6001, 0.5772], ["O", 0.0871, 0.7443, 0.5623], ["Sc", 0.3609, 0.9728, 0.8175], ["Sr", 0.8254, 0.3918, 0.4018], ["O", 0.3532, 0.7521, 0.5384], ["O", 0.1285, 0.7956, 0.9511], ["O", 0.6312, 0.369, 0.0871], ["Sc", 0.0881, 0.4312, 0.83], ["Sc", 0.0895, 0.1263, 0.7597], ["O", 0.1096, 0.8491, 0.1879], ["Sr", 0.7951, 0.3529, 0.7174], ["Sc", 0.6743, 0.5354, 0.9994], ["Sc", 0.579, 0.4561, 0.2451], ["O", 0.8407, 0.5702, 0.0397], ["Sc", 0.4779, 0.7306, 0.0711], ["Sr", 0.0888, 0.3323, 0.5554], ["O", 0.4843, 0.134, 0.872], ["Sc", 0.28, 0.7105, 0.8957], ["O", 0.7901, 0.9257, 0.9888], ["O", 0.999, 0.4858, 0.695], ["Sc", 0.4699, 0.7625, 0.6698], ["Sr", 0.2584, 0.4339, 0.0522], ["O", 0.6503, 0.309, 0.3117], ["O", 0.8199, 0.8192, 0.2398], ["O", 0.2032, 0.5527, 0.8508], ["O", 0.7372, 0.1892, 0.8495], ["Sc", 0.9417, 0.8673, 0.5998], ["Sc", 0.7536, 0.9657, 0.1659], ["O", 0.3254, 0.6351, 0.0451], ["O", 0.4102, 0.6356, 0.7714], ["Sc", 0.6759, 0.7105, 0.2458], ["O", 0.9568, 0.204, 0.6668], ["Sc", 0.1229, 0.0659, 0.3932], ["Sc", 0.8875, 0.1184, 0.5389], ["Sr", 0.4576, 0.9324, 0.3074], ["Sc", 0.8415, 0.0895, 0.9558], ["Sc", 0.1487, 0.5012, 0.3401], ["Sc", 0.4111, 0.4057, 0.4934], ["O", 0.113, 0.3757, 0.2224], ["O", 0.9371, 0.7846, 0.7564], ["O", 0.6042, 0.6865, 0.9416], ["Sr", 0.7087, 0.8983, 0.4578], ["Sc", 0.9682, 0.4678, 0.1153], ["O", 0.6377, 0.4293, 0.8541], ["O", 0.2348, 0.0888, 0.8685], ["Sc", 0.3451, 0.2334, 0.795], ["O", 0.7337, 0.2151, 0.5367], ["O", 0.3805, 0.8614, 0.9689], ["O", 0.7015, 0.5559, 0.3339], ["O", 0.1718, 0.2912, 0.7599], ["Sc", 0.3603, 0.1072, 0.5163], ["Sr", 0.5722, 0.9628, 0.9683], ["O", 0.4222, 0.4872, 0.3178], ["O", 0.5991, 0.8607, 0.1516], ["O", 0.0003, 0.0345, 0.8847], ["Sr", 0.9461, 0.7566, 0.0597], ["O", 0.0705, 0.6022, 0.1736], ["O", 0.142, 0.1129, 0.2314], ["Sr", 0.0054, 0.7635, 0.3512], ["Sr", 0.1548, 0.0035, 0.0564], ["O", 0.2628, 0.834, 0.7483], ["O", 0.4181, 0.3618, 0.6767], ["O", 0.0023, 0.5198, 0.4373], ["O", 0.4073, 0.3573, 0.9129]]}, "run_times": ["r²SCAN and HSE06 on the channel's crystal in our DFT code (4 atoms): 11 s on 16 vCPUs (Intel Xeon).", "melt and quench of the insulator on the channel with PET-MAD, 10 runs (285 atoms): 1,134 to 2,320 s each on 16 vCPUs (AMD EPYC).", "r²SCAN relaxation of the stack in our DFT code, 10 runs (375 atoms): 450 to 1,058 s each on 16 vCPUs (Intel Xeon).", "melt, quench and vibrations of the glass with PET-MAD, on its energy's gradient, 6 runs (101 atoms): 3,189 to 3,337 s each on 4 vCPUs (AMD EPYC).", "r²SCAN relaxation of the glass in our DFT code, 6 runs (101 atoms): 95 to 565 s each on 16 vCPUs (AMD EPYC, Intel Xeon).", "levels of the glass in our DFT code, once with HSE06 and twice with dielectric-dependent PBE0, 6 runs (101 atoms): 229 to 600 s each on 16 vCPUs (AMD EPYC, Intel Xeon)."]}